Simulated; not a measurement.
{"formula": "Ba3PN", "space_group": "P6_3/mmc", "property": "large polarons", "method": {"name": "r²SCAN+rVV10, by Fröhlich's model and Feynman's solution of it, from the band masses, the Born charges and the vibrations at Γ, with the response to a field in r²SCAN", "program": "dft", "known_error": "In our tests on six simple semiconductors and halides, the electrons' coupling lay within 20% of the value that follows from measurements in five (listed by Devreese, arXiv:cond-mat/0004497) and was half of it in CuCl (whose measured phonon we took from memory), and holes, edges of d or f bands and compounds of Pb, Bi or Po weren't tested."}, "notes": ["Masses are in electron masses, at the polar phonons' energy from each band edge, and α is the Fröhlich coupling. The model leaves out short-range forces, which can trap a carrier whatever its α."], "caution": "Some of these results are doubtful; see the notes after them.", "values": {"electron_frohlich_coupling": null, "electron_polaron_binding_meV": null, "electron_polaron_mass_m_e": null, "hole_frohlich_coupling": null, "hole_polaron_binding_meV": null, "hole_polaron_mass_m_e": null, "mean_longitudinal_polar_phonon_meV": null}, "structure": {"cell": {"a": 7.184, "c": 6.465}, "sites": [["Ba", "6h", 0.8336, 0.6672, 0.25], ["P", "2c", "1/3", "2/3", 0.25], ["N", "2a", 0, 0, 0]], "relaxed_in": "r²SCAN+rVV10", "starting_structure": "a calculated one from the Alexandria database"}, "ground_state": {"method": "r²SCAN+rVV10", "program": "dft", "energy_above_hull_meV_per_atom": 14, "magnetic_order": "none"}, "notes_on_the_results": {"notes": ["A vibration at Γ is imaginary, at 32i cm⁻¹, so the crystal would distort. That vibration's kinetic energy is 100% Ba.", "ε∞ is 8.70. What follows is for the undistorted crystal, and leaves out any vibration that stays imaginary with the long wave's own field. By the others, 1/ε∞ − 1/ε₀, as a mean over directions, is 0.0959. The longitudinal polar modes that screen most lie between 19 and 52 meV. Of all this, only ε∞ counts as a value.", "Electrons, at Γ: the conductivity mass is 0.37, and α uses ⟨√m⟩² = 0.41, over 2 bands. Summed over the polar modes, α is 1.28, and with a mean phonon of 33 meV the length √(ħ/2mω) is 16.8 Å. The polaron is bound by 43.1 meV, and its mass is 0.49. With the band's anisotropy, the coupling is taken to add to the polaron's mass as α = 1.43 would in a round band. By direction and band, the masses run from about 0.22 to 1.1 or more, so one mass stands for them only roughly. None of these numbers for the electrons counts as a value, since the crystal would distort.", "Holes, at Γ: the conductivity mass is 0.34, and α uses ⟨√m⟩² = 0.36. Summed over the polar modes, α is 1.20, and with a mean phonon of 32 meV the length √(ħ/2mω) is 18.0 Å. The polaron is bound by 39.5 meV, and its mass is 0.43. With the band's anisotropy, the coupling is taken to add to the polaron's mass as α = 1.34 would in a round band. None of these numbers for the holes counts as a value, since the crystal would distort.", "With so narrow a calculated gap, ε∞ and a light band's mass can be far off, and the polarons' values with them.", "The remaining notes are on the crystal's structure and ground state.", "The crystal lies 14 meV per atom above another structure of this formula, one from our own calculations in space group P2_1/c.", "At its size, the gap in r²SCAN+rVV10 is typically 20 to 40% too narrow, by our tests, and can be under half the real one."]}, "run_times": {"this_property": ["r²SCAN+rVV10 finite-difference Γ-point phonons with their ground state, 2 runs (10 atoms): 25 s (5×5×5 k-mesh) and 85 s (392 k-points) on 16 vCPUs (AMD EPYC).", "r²SCAN DFPT permittivity and Born charges with their ground state (10 atoms, 5×5×5 k-mesh, further k-points of its own for the field's response): 38 s on 16 vCPUs (AMD EPYC).", "r²SCAN+rVV10 single point with band energies, 2 runs (10 atoms, 4×4×4 k-mesh): 8 s (bands at 4 k-points) and 17 s (bands at 42 k-points) on 4 vCPUs (AMD EPYC).", "Together these used 41 vCPU-minutes."]}}